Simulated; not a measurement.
{"formula": "InSe", "space_group": "C2/m", "property": "point defect", "of": {"defect": "P on Se's site"}, "method": {"name": "r²SCAN+rVV10 supercell at one k-point, searched from several starting structures in PBEsol, corrected for its size, and set against HSE06's band edges", "program": "VASP 6.6.1, with our DFT code for the band edges and the permittivity, and pydefect 0.10.1 for the correction", "known_error": "Twenty-four acceptors' levels were 0.26 eV from measured ones on average, and mostly too deep; formation energies were 0.5 eV off for Schottky and Frenkel pairs, nearly all in halides, and a like calculation of neutral oxygen vacancies was 0.8 eV off."}, "notes": ["Charges from +3 to −1 were calculated, in a supercell of 48 atoms whose images lie 11.1 Å apart. There, at one mean-value k-point, away from Γ, VASP relaxed 15 defect structures with PBEsol, and then, with r²SCAN+rVV10, the best at each charge that the defect held. A relaxation stops, often at its first step in the second functional, once it is predicted to gain under 4 meV more in the first or 8 meV in the second, and that gain is counted. One that runs out of steps may have up to 50 meV left. The size correction (after Kumagai and Oba) uses a static permittivity of 11 to 20 by axis.", "Only the nearest neighbours are listed, so longer bonds may be left out.", "The remaining notes are on the crystal's structure and ground state.", "The gap in r²SCAN+rVV10 is typically 20 to 30% too narrow, by our tests."], "caution": "Some of these results are doubtful; see the notes after them.", "structure": {"cell": {"a": 11.752, "b": 4.106, "c": 4.711, "beta": 110.35}, "sites": [["In", "4i", 0.1131, 0, 0.4644], ["Se", "4i", 0.3424, 0, 0.8506]], "relaxed_in": "r²SCAN+rVV10", "starting_structure": "a calculated one from the Materials Project"}, "values": {"host_band_gap_eV": 1.58, "stable_charges": [1, -1], "transition_levels": [{"charges": "+1/-1", "above_valence_band_eV": 0.23, "below_conduction_band_eV": 1.34}], "formation_energy_with_fermi_level_at_valence_band_top_eV": {"+2": 1.6, "+1": 1.25, "-1": 1.71}, "formation_energy_with_fermi_level_in_mid_gap_eV": 0.92, "growth_for_these_energies": {"favours_the_defect": "most", "chemical_potentials_from_elements_at_0_K_eV": {"P": -0.21, "Se": -0.79}, "in_equilibrium_with": ["solid InP from the Materials Project"]}}, "ground_state": {"method": "r²SCAN+rVV10", "program": "our DFT code", "energy_above_hull_meV_per_atom": 14, "magnetic_order": "none"}, "notes_on_the_results": {"notes": ["Aligned by the mean electrostatic potential, HSE06's valence-band top lies 0.17 eV below r²SCAN+rVV10's, and its conduction-band bottom 0.15 eV above r²SCAN+rVV10's, whose gap is 1.26 eV with the supercell's settings. Unless it is said below, a deep level stays put while those edges move, so its depth changes by that edge's shift.", "The level (+1/−1) takes more than one electron at once (negative U), and there the charge 0 lies 0.16 eV higher with its hole self-trapped (and its self-interaction taken out).", "At a charge of −1, it has 3 In at 2.57 Å, where Se had 3 In at 2.68 Å. At a charge of +1, it has 1 Se at 2.32 Å and 2 In at 2.59 Å, where Se had 3 In at 2.68 Å (of which 1 In is now 4.02 Å away), and lies 0.7 Å off the site.", "These further numbers aren't settled. The distortion that traps the hole costs 0.39 eV, so that its light would peak at 1.12 eV.", "With the Fermi level at the valence-band top, the formation energy is 2.26 eV at a charge of +3 and 1.64 eV at 0. By these runs those charges are never stable, and in a larger cell the defect may not keep +3.", "The remaining notes are on the crystal's structure and ground state.", "The crystal lies 14 meV per atom above another structure of this formula, one from the Materials Project in space group R3m."]}, "run_times": {"this_property": ["Our DFT code, r²SCAN single point, 2 runs (4 atoms): 6 s (100 k-points) and 10 s (360 k-points) on 4 vCPUs (AMD EPYC).", "Our DFT code, r²SCAN single point with band energies, 5 runs (4 atoms): from 6 s (100 k-points, bands at 11 k-points) to 10 s (100 k-points, bands at 156 k-points) on 4 vCPUs (AMD EPYC), summing to 38 s.", "Our DFT code, HSE06 single point with band energies (4 atoms, 147 k-points, bands at 8 k-points): 80 s on 16 vCPUs (AMD EPYC).", "Our DFT code, r²SCAN DFPT Γ-point phonons, permittivity and Born charges with their ground state (4 atoms, 147 k-points, 784-point k-mesh for the density and further k-points of its own for the field's response): 34 s on 16 vCPUs (AMD EPYC).", "pydefect, finite-size charge corrections, 31 runs: 2 to 3 s each on 4 vCPUs (AMD EPYC), summing to 73 s.", "Its runs, timed or not, include those on the perfect crystal, and any on an element, but not those behind its hull of competing phases."]}}